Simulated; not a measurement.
{"formula": "TiMo4", "space_group": "R-3m", "property": "orbital make-up of the electronic states", "method": {"name": "r²SCAN, with Löwdin's projections of the states", "program": "our DFT code", "known_error": "In our tests on 61 crystals, our DFT code and VASP agreed within 0.05 eV on a centre and 1 point on a share nine times in ten, but another choice of orbitals often changes a share by 10 to 60% of itself, and typically moves a centre by 0.1 eV, or by 0.3 for an early metal's d and 0.7 for a metal's p."}, "notes": ["Our DFT code projects the states on free atoms' orbitals, made orthogonal by Löwdin's method, and our own script averages over energy, so counts and shares are approximate.", "A shell's centre is the mean energy of the middle 80% of its filled states, over all its element's atoms, and its marks are the means around their 10% and 90% points. Its count includes its share of the bonds, so a formally empty shell has one too.", "Energies are from the Fermi level, and states are counted down to −17 eV. A shell may have gaps between its marks, so its centre is a mean and needn't be a level. Weight in a distant band can pull a mark far out, and the centre too.", "Densities of states are of both spins, and are converged to about 5%, except beside narrow peaks and in dips. Those at the Fermi level are averaged over about 0.1 eV, so beside a steep edge they take in its tail.", "The rest of the states lies in shells that aren't named, such as most elements' outer s, or in no orbital, as between the atoms. Most metals' empty p shells aren't projected on, so their neighbours' counts and shares take in part of that weight."], "values": {"filled_shells": {"Ti 3d": {"electrons_per_atom": 2.8, "centre_eV": -1.79, "lower_mark_eV": -3.8, "upper_mark_eV": -0.4}, "Mo 4d": {"electrons_per_atom": 5.2, "centre_eV": -2.44, "lower_mark_eV": -4.1, "upper_mark_eV": -0.8}}, "states_at_the_fermi_level_per_eV_per_atom": 0.46, "mean_states_per_eV_per_atom_in_ranges_from_the_fermi_level": {"−1.5 to 0 eV": 1.08, "−0.3 to 0 eV": 0.6, "0 to 0.3 eV": 0.44, "0 to 1.5 eV": 0.66}, "shares_at_the_fermi_level_percent": {"Mo 4d": 61, "Ti 3d": 20, "the rest": 20}, "states_at_the_fermi_level_per_eV_per_atom_of_its_element": {"Ti 3d": 0.45, "Mo 4d": 0.35}}, "structure": {"cell": {"a": 4.44, "c": 13.709}, "sites": [["Ti", "3a", 0, 0, 0], ["Mo", "6c", 0, 0, 0.2041], ["Mo", "6c", 0, 0, 0.4018]], "relaxed_in": "r²SCAN", "starting_structure": "a calculated one from the Open Quantum Materials Database"}, "ground_state": {"method": "r²SCAN", "program": "our DFT code", "energy_above_hull_meV_per_atom": 0, "magnetic_order": "none"}, "notes_on_the_results": {"notes": ["Within 1.5 eV of the Fermi level the density of states, per eV and atom and averaged over about 0.1 eV, is highest (1.56) at −1.25 eV. It stays above half of that from −2.88 to −0.33 eV. Within 1.5 eV of the Fermi level it is lowest (0.44) at +0.10 eV."]}, "run_times": {"this_property": ["Our DFT code, r²SCAN single point with density of states (5 atoms, 10×10×10 k-mesh, 18×18×18 k-mesh for the density of states): 12 s on 16 vCPUs (AMD EPYC)."]}}